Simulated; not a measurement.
{"formula": "Pd2ZrIn", "space_group": "Fm-3m", "property": "cell", "units": {"volume": "Å³ per atom", "a": "Å"}, "notes": ["A calculated cell leaves out zero-point and thermal expansion, unless its method names them.", "The starting structure is a calculated one from the Materials Cloud three-dimensional crystals database, as copied in the data set Massive Atomic Diversity, with 4 atoms in the primitive cell.", "A method without structure_from relaxed the crystal itself. Its time sums all of its runs on this crystal, with any search of magnetic orders. A method with structure_from starts from that ground state, whose runs its time leaves out, and so does one with relaxed_again_from, which then relaxes the crystal by its own method. Runs on elements and free atoms, which many crystals share, are mostly left out too. Machines differ, so like runs' times can differ severalfold. K-points are counted before symmetry."], "calculated": {"learned potentials": [{"method": "MACE-MPA-0 (a learned potential that was trained on PBE), at its own relaxed structure and not DFT's", "program": "UPET 0.3.1; MACE 0.3.16; ASE 3.30", "calculation": "a look by learned potentials", "values": {"volume": 18.29}, "vCPU_hours": 0.59, "longest_run": "The learned potentials MACE-MPA-0, PET-MAD, PET-OMat and PET-OMATPES, relaxation in each (18 atoms): 39 s on 4 vCPUs (Intel Xeon)", "time_is_shared_with": ["PET-MAD", "PET-OMATPES", "PET-OMat"]}, {"method": "PET-MAD (a learned potential that was trained on r²SCAN), at its own relaxed structure and not DFT's", "program": "UPET 0.3.1; MACE 0.3.16; ASE 3.30", "calculation": "a look by learned potentials", "values": {"volume": 17.83}, "vCPU_hours": 0.59, "longest_run": "The learned potentials MACE-MPA-0, PET-MAD, PET-OMat and PET-OMATPES, relaxation in each (18 atoms): 39 s on 4 vCPUs (Intel Xeon)", "time_is_shared_with": ["PET-OMATPES", "PET-OMat", "MACE-MPA-0"]}, {"method": "PET-OMat (a learned potential that was trained on PBE), at its own relaxed structure and not DFT's", "program": "UPET 0.3.1; MACE 0.3.16; ASE 3.30", "calculation": "a look by learned potentials", "values": {"volume": 18.17}, "vCPU_hours": 0.59, "longest_run": "The learned potentials MACE-MPA-0, PET-MAD, PET-OMat and PET-OMATPES, relaxation in each (18 atoms): 39 s on 4 vCPUs (Intel Xeon)", "time_is_shared_with": ["PET-MAD", "PET-OMATPES", "MACE-MPA-0"]}, {"method": "PET-OMATPES (a learned potential that was trained on r²SCAN), at its own relaxed structure and not DFT's", "program": "UPET 0.3.1; MACE 0.3.16; ASE 3.30", "calculation": "a look by learned potentials", "values": {"volume": 17.86}, "vCPU_hours": 0.59, "longest_run": "The learned potentials MACE-MPA-0, PET-MAD, PET-OMat and PET-OMATPES, relaxation in each (18 atoms): 39 s on 4 vCPUs (Intel Xeon)", "time_is_shared_with": ["PET-MAD", "PET-OMat", "MACE-MPA-0"]}], "the local density approximation": [{"method": "LDA", "program": "our DFT code", "values": {"volume": 16.96, "a": 6.475}, "vCPU_hours": 0.047, "longest_run": "Our DFT code, LDA relaxation (4 atoms, 15×15×15 k-mesh, 4 steps): 8 s on 4 vCPUs (AMD EPYC)"}], "GGAs": [{"method": "AM05", "program": "VASP 6.6.1", "values": {"volume": 17.39, "a": 6.528}}, {"method": "BLYP", "program": "our DFT code", "values": {"volume": 19.13, "a": 6.739}, "vCPU_hours": 0.054, "longest_run": "Our DFT code, BLYP relaxation (4 atoms, 8×8×8 k-mesh, 5 steps): 7 s on 4 vCPUs (AMD EPYC)"}, {"method": "PBE", "program": "VASP 6.6.1", "values": {"volume": 18.19, "a": 6.627}}, {"method": "PBE", "program": "our DFT code", "values": {"volume": 18.19, "a": 6.628}, "vCPU_hours": 0.056, "longest_run": "Our DFT code, PBE single point (4 atoms, 432 k-points, spin-polarised, light settings): 8 s on 4 vCPUs (AMD EPYC)"}, {"method": "PBEsol", "program": "our DFT code", "values": {"volume": 17.42, "a": 6.532}, "vCPU_hours": 0.051, "longest_run": "Our DFT code, PBEsol relaxation (4 atoms, 15×15×15 k-mesh, 4 steps): 9 s on 4 vCPUs (AMD EPYC)"}, {"method": "PBEsol", "program": "VASP 6.6.1", "values": {"volume": 17.42, "a": 6.532}}, {"method": "revPBE", "program": "our DFT code", "values": {"volume": 18.51, "a": 6.666}, "vCPU_hours": 0.053, "longest_run": "Our DFT code, revPBE relaxation (4 atoms, 8×8×8 k-mesh, 5 steps): 7 s on 4 vCPUs (AMD EPYC)"}, {"method": "RPBE", "program": "our DFT code", "values": {"volume": 18.64, "a": 6.682}, "vCPU_hours": 0.053, "longest_run": "Our DFT code, RPBE relaxation (4 atoms, 8×8×8 k-mesh, 5 steps): 7 s on 4 vCPUs (AMD EPYC)"}], "GGAs with dispersion forces": [{"method": "BEEF-vdW", "program": "VASP 6.6.1", "values": {"volume": 18.5, "a": 6.664}}, {"method": "optB86b-vdW", "program": "VASP 6.6.1", "values": {"volume": 17.76, "a": 6.574}}, {"method": "optB88-vdW", "program": "VASP 6.6.1", "values": {"volume": 18.1, "a": 6.616}}, {"method": "PBE+D3", "program": "our DFT code", "values": {"volume": 17.53, "a": 6.546}, "vCPU_hours": 0.049, "longest_run": "Our DFT code, PBE+D3 relaxation (4 atoms, 14×14×14 k-mesh, 4 steps): 7 s on 4 vCPUs (AMD EPYC)"}, {"method": "rev-vdW-DF2", "program": "VASP 6.6.1", "values": {"volume": 17.82, "a": 6.582}}, {"method": "revPBE+D3", "program": "our DFT code", "values": {"volume": 17.26, "a": 6.512}, "vCPU_hours": 0.052, "longest_run": "Our DFT code, revPBE+D3 relaxation (4 atoms, 15×15×15 k-mesh, 4 steps): 7 s on 4 vCPUs (AMD EPYC)"}, {"method": "rVV10", "program": "VASP 6.6.1", "values": {"volume": 18.57, "a": 6.672}}, {"method": "vdW-DF-cx", "program": "VASP 6.6.1", "values": {"volume": 17.51, "a": 6.543}}, {"method": "vdW-DF2", "program": "VASP 6.6.1", "values": {"volume": 19.72, "a": 6.807}}, {"method": "vdW-DF3-opt2", "program": "VASP 6.6.1", "values": {"volume": 17.75, "a": 6.573}}], "meta-GGAs": [{"method": "LAK", "program": "VASP 6.6.1", "values": {"volume": 18.85, "a": 6.707}}, {"method": "MS2", "program": "VASP 6.6.1", "values": {"volume": 17.56, "a": 6.55}}, {"method": "revTPSS", "program": "VASP 6.6.1", "values": {"volume": 17.46, "a": 6.537}}, {"method": "r²SCAN", "program": "our DFT code", "values": {"volume": 17.81, "a": 6.581}, "vCPU_hours": 0.11, "longest_run": "Our DFT code, r²SCAN relaxation (4 atoms, 14×14×14 k-mesh, 4 steps): 15 s on 4 vCPUs (AMD EPYC)"}, {"method": "r²SCAN", "program": "VASP 6.6.1", "values": {"volume": 17.83, "a": 6.583}}, {"method": "r²SCAN", "program": "ABINIT 10.8.3", "values": {"volume": 17.88, "a": 6.589}}, {"method": "r²SCAN+D3", "program": "our DFT code", "values": {"volume": 17.52, "a": 6.545}, "vCPU_hours": 0.066, "longest_run": "Our DFT code, r²SCAN+D3 relaxation (4 atoms, 15×15×15 k-mesh, 4 steps): 10 s on 4 vCPUs (AMD EPYC)"}, {"method": "r²SCAN+D4", "program": "our DFT code", "values": {"volume": 17.69, "a": 6.565}, "vCPU_hours": 0.077, "longest_run": "Our DFT code, r²SCAN+D4 single point (8 atoms, 216 k-points, spin-polarised, light settings): 12 s on 4 vCPUs (AMD EPYC)"}, {"method": "r²SCAN+rVV10", "program": "our DFT code", "values": {"volume": 17.6, "a": 6.555}, "vCPU_hours": 0.087, "longest_run": "Our DFT code, r²SCAN+rVV10 single point (8 atoms, 216 k-points, spin-polarised, light settings): 12 s on 4 vCPUs (AMD EPYC)"}, {"method": "SCAN", "program": "VASP 6.6.1", "values": {"volume": 17.63, "a": 6.558}}], "hybrid functionals": [{"method": "B3LYP", "program": "our DFT code", "values": {"volume": 18.54, "a": 6.67}, "vCPU_hours": 1.2, "longest_run": "Our DFT code, B3LYP relaxation (4 atoms, 7×7×7 k-mesh, 5 steps): 87 s on 16 vCPUs (AMD EPYC)"}, {"method": "HSE06", "program": "our DFT code", "values": {"volume": 17.77, "a": 6.576}, "vCPU_hours": 0.73, "longest_run": "Our DFT code, HSE06 relaxation (4 atoms, 7×7×7 k-mesh, 4 steps): 55 s on 16 vCPUs (AMD EPYC)"}, {"method": "HSE06", "program": "VASP 6.6.1", "values": {"volume": 17.82, "a": 6.582}}, {"method": "HSE06+D3", "program": "our DFT code", "values": {"volume": 16.92, "a": 6.469}, "vCPU_hours": 0.8, "longest_run": "Our DFT code, HSE06+D3 relaxation (4 atoms, 7×7×7 k-mesh, 5 steps): 67 s on 16 vCPUs (AMD EPYC)"}, {"method": "HSEsol", "program": "our DFT code", "values": {"volume": 17.29, "a": 6.515}, "vCPU_hours": 0.82, "longest_run": "Our DFT code, HSEsol relaxation (4 atoms, 7×7×7 k-mesh, 5 steps): 73 s on 16 vCPUs (AMD EPYC)"}, {"method": "PBE0", "program": "our DFT code", "values": {"volume": 17.77, "a": 6.575}, "vCPU_hours": 1.0, "longest_run": "Our DFT code, PBE0 relaxation (4 atoms, 7×7×7 k-mesh, 4 steps): 74 s on 16 vCPUs (AMD EPYC)"}, {"method": "r²SCAN0", "program": "our DFT code", "values": {"volume": 17.57, "a": 6.551}, "vCPU_hours": 1.8, "longest_run": "Our DFT code, r²SCAN0 single point (4 atoms, 7×7×7 k-mesh, spin-polarised): 2.6 min on 16 vCPUs (Intel Xeon)"}, {"method": "r²SCANh", "program": "our DFT code", "values": {"volume": 17.71, "a": 6.568}, "vCPU_hours": 0.74, "longest_run": "Our DFT code, r²SCANh relaxation (4 atoms, 7×7×7 k-mesh, 4 steps): 51 s on 16 vCPUs (AMD EPYC)"}]}, "without_a_value": [{"methods": ["r²SCAN-L in VASP"], "why": "Our set-up doesn't run it."}, {"methods": ["OFR2 in VASP"], "why": "Our set-up doesn't run it."}]}